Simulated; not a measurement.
{"formula": "BaLaMgRuO6", "space_group": "I-4", "property": "surface energy and band edges", "of": {"face": "(1 0 0)", "termination": "half a plane of O, with half a plane of O at 0.47 Å and BaLaMgRuO2 at 1.60 Å beneath it as cut"}, "method": {"name": "r²SCAN on a slab, with HSE06 for the band edges that are marked so", "program": "dft", "known_error": "Magnets with a gap are untested, and on ten faces of other crystals ionisation energies were on average 0.8 eV too low in r²SCAN and 0.4 eV off in HSE06, and up to 1.7 and 1.1 too low."}, "notes": ["Those differ slightly, which adds to the error of any difference between the runs, and can by itself fail a check.", "The slab was started in the crystal's magnetic order, and no other was tried at the face.", "The band edges are the crystal's own, and leave out the face's states in the gap.", "The moments are sizes, for each element's outermost atoms, however deep those lie. Each is within a sphere whose radius is about 0.4 of its atom's shortest bond, so a change in that bond at the face changes the value by that alone.", "The cut isn't flat, but goes round some atoms.", "The cut breaks 13.3 Ba–O (2.70 to 2.99 Å), 13.3 La–O (2.51 to 3.15 Å) and 8.9 Mg–O (2.07 Å) bonds per nm², for the two new faces together.", "The slab's atoms weren't shaken in DFT, so any distortion that orders the orbitals at the face may have been missed. In our tests with a U on six faces whose ions have a choice of orbitals, shaking lowered two surface energies, by 12 and 23%.", "The slab is bare and stoichiometric. A learned potential (PET-OMat) chose its cut and starting positions, from which r²SCAN relaxed it, with its middle held. A reconstruction may have been missed.", "The remaining notes are on the crystal's structure and ground state.", "r²SCAN can choose the wrong magnetic order, or give one to a crystal that really has none."], "caution": "Some of these results are doubtful; see the notes after them.", "values": {"surface_energy_J_per_m2": 1.3, "ionisation_energy_eV": 5.55, "electron_affinity_eV": 4.36, "ionisation_energy_hse06_eV": 6.56, "electron_affinity_hse06_eV": 4.08, "gap_at_face_eV": 0.56, "filled_surface_states_above_valence_top_eV": 0.63, "tensile_surface_stress_averaged_over_directions_N_per_m": 0.2, "outer_atoms_move_out_from_slab_middle_A": {"O": -0.27}, "moment_within_spheres_of_topmost_atoms_μB": {"Ru": 1.34}, "their_moment_within_spheres_in_the_crystal_μB": {"Ru": 1.54}}, "structure": {"cell": {"a": 5.605, "c": 8.063}, "sites": [["Ba", "2a", 0, 0, 0], ["La", "2b", 0, 0, 0.5], ["Mg", "2c", 0, 0.5, 0.25], ["Ru", "2d", 0, 0.5, 0.75], ["O", "4f", 0, 0.5, 0.5074], ["O", "8g", 0.2007, 0.215, 0.7346]], "relaxed_in": "r²SCAN", "starting_structure": "a calculated one from the Materials Project", "slab": {"atoms": 120, "thickness_A": 16.8, "surface_cell": {"a": 8.06, "b": 11.21, "gamma": 90.0}}}, "ground_state": {"method": "r²SCAN", "program": "dft", "energy_above_hull_meV_per_atom": 14, "magnetic_order": "antiferromagnetic"}, "notes_on_the_results": {"notes": ["The surface stress isn't converged with thickness: a thinner slab gives -0.1 N/m.", "Another cut of this face gives 1.25 J/m².", "The remaining notes are on the crystal's structure and ground state.", "Without a U, the gap in r²SCAN of a compound with moments on an open d shell can be several times too narrow.", "The ground state leaves out spin–orbit coupling, which is strong on Ru, and can change or remove the moments, and with them the order and any gap."]}, "run_times": {"this_property": ["The learned potential PET-OMat, first guess at the structure, which DFT may not use (20 atoms): 10 s on 4 vCPUs (Intel Xeon).", "The learned potential PET-OMat, screening and relaxations of candidate slabs, 5 runs: from 1.8 min (at most 96 atoms, 1 face) to 7.4 min (at most 200 atoms, 6 faces) on 16 vCPUs, summing to 17 min.", "r²SCAN relaxation in a fixed cell (80 atoms, 4 k-points, spin-polarised, cell with vacuum, 6 steps): 6 s on one H100 GPU.", "r²SCAN relaxation in a fixed cell (80 atoms, 4 k-points, spin-polarised, cell with vacuum, 6 steps): 1.8 min on 16 vCPUs (Intel Xeon).", "r²SCAN single point (80 atoms, 6 k-points, spin-polarised, cell with vacuum): 6 s on one H100 GPU.", "r²SCAN single point, 2 runs (20 atoms, spin-polarised): 87 s (144 k-points) and 97 s (54 k-points) on 4 vCPUs.", "r²SCAN single point, 3 runs (spin-polarised): from 86 s (20 atoms, 900 k-points) to 2.6 min (20 atoms, 833 k-points) on 16 vCPUs, summing to 5.7 min.", "r²SCAN relaxation in a fixed cell, 5 runs (spin-polarised, cell with vacuum): from 2.3 min (120 atoms, 4 k-points, 5 steps) to 15 min (100 atoms, 28 k-points, 7 steps) on 16 vCPUs, summing to 29 min.", "r²SCAN single point, 16 runs (spin-polarised): from 11 s (20 atoms, 54 k-points) to 19 min (100 atoms, 60 k-points, cell with vacuum) on 16 vCPUs, summing to 78 min.", "r²SCAN single point (100 atoms, 60 k-points, spin-polarised, cell with vacuum): 13 min on 32 vCPUs (Intel Xeon).", "r²SCAN single point with band energies, 2 runs (120 atoms, bands at 14 k-points, spin-polarised, cell with vacuum): 4.3 min (6 k-points) and 6.5 min (12 k-points) on 16 vCPUs (AMD EPYC).", "r²SCAN single point with band energies (20 atoms, 30 k-points, bands at 1 k-point, spin-polarised): 22 s on 4 vCPUs (AMD EPYC).", "HSE06 single point with band energies (20 atoms, 30 k-points, bands at 5 k-points, spin-polarised): 51 s on 16 vCPUs (AMD EPYC).", "HSE06 single point, 3 runs (spin-polarised, cell with vacuum): from 5.8 min (80 atoms, 4 k-points) to 13 min (60 atoms, 12 k-points) on 16 vCPUs (AMD EPYC), summing to 25 min.", "r²SCAN single point, 3 runs (spin-polarised, cell with vacuum): from 7.1 min (60 atoms, 16 k-points) to 2.3 h (60 atoms, 100 k-points) on 16 vCPUs (AMD EPYC), summing to 2.8 h.", "r²SCAN single point (100 atoms, 49 k-points, spin-polarised, cell with vacuum): 87 min on 32 vCPUs (Intel Xeon).", "Together these used 143 vCPU-hours and 12 s of an H100.", "These runs were for 7 cuts of its faces together."]}}